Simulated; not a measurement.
{"formula": "CsKMo3O10", "space_group": "P-1", "property": "surface energy and band edges", "of": {"face": "(0 1 0)", "termination": "K, with O at 0.91 Å beneath it as cut"}, "method": {"name": "r²SCAN on a slab, with HSE06 for the band edges that are marked so", "program": "dft", "known_error": "In our tests on ten faces, ionisation energies were on average 0.4 eV off in HSE06 and 0.8 in r²SCAN, and up to 1.1 and 1.7 too low (MgO), and seven faces' affinities 0.3 and 0.4 eV off on average, and up to 0.9 and 1.2; the surface energy is untested."}, "notes": ["The cut isn't flat, but goes round some atoms.", "The cut breaks 11.4 K–O (2.66 to 3.22 Å) and 5.7 Cs–O (3.04 to 3.24 Å) bonds per nm², for the two new faces together.", "The slab is bare and stoichiometric. A learned potential (PET-OMat) chose its cut and starting positions, from which r²SCAN relaxed it, with its middle held. A reconstruction may have been missed.", "The remaining notes are on the crystal's structure and ground state.", "In a wide-gap oxide of Ti, V, Nb, Ta, Mo or W, the gap in r²SCAN is typically 0 to 15% below the measured edge of absorption, by our tests."], "values": {"surface_energy_J_per_m2": 0.27, "ionisation_energy_eV": 5.9, "electron_affinity_eV": 2.19, "ionisation_energy_hse06_eV": 6.66, "electron_affinity_hse06_eV": 1.88, "gap_at_face_eV": 3.71, "tensile_surface_stress_averaged_over_directions_N_per_m": 0.1, "outer_atoms_move_out_from_slab_middle_A": {"K": -0.25}}, "structure": {"cell": {"a": 8.251, "b": 8.356, "c": 8.532, "alpha": 64.23, "beta": 86.19, "gamma": 74.15}, "sites": [["Cs", "2i", 0.1895, 0.2676, 0.4143], ["K", "2i", 0.3443, 0.526, 0.7756], ["Mo", "2i", 0.0509, 0.1988, 0.9623], ["Mo", "2i", 0.2723, 0.8342, 0.3072], ["Mo", "2i", 0.4656, 0.9317, 0.8574], ["O", "2i", 0.0857, 0.3769, 0.774], ["O", "2i", 0.0954, 0.8981, 0.1299], ["O", "2i", 0.0997, 0.6933, 0.9421], ["O", "2i", 0.1491, 0.8517, 0.4715], ["O", "2i", 0.2389, 0.1246, 0.1115], ["O", "2i", 0.2506, 0.0317, 0.814], ["O", "2i", 0.3442, 0.6, 0.372], ["O", "2i", 0.4536, 0.9065, 0.3594], ["O", "2i", 0.4805, 0.843, 0.0964], ["O", "2i", 0.491, 0.269, 0.1692]], "relaxed_in": "r²SCAN", "starting_structure": "a measured one from the Crystallography Open Database", "slab": {"atoms": 90, "thickness_A": 21.7, "surface_cell": {"a": 8.25, "b": 8.53, "gamma": 93.8}}}, "ground_state": {"method": "r²SCAN", "program": "dft", "energy_above_hull_meV_per_atom": 0, "magnetic_order": "none"}, "notes_on_the_results": {"notes": ["Another cut of this face gives 0.26 J/m²."]}, "run_times": {"this_property": ["The learned potential PET-OMat, first guess at the structure, which DFT may not use (30 atoms): 12 s on 4 vCPUs (Intel Xeon).", "The learned potential PET-OMat, screening and relaxations of candidate slabs, 4 runs: from 4.0 min (at most 128 atoms, 1 face) to 21 min (at most 128 atoms, 16 faces) on 16 vCPUs, summing to 39 min.", "r²SCAN relaxation in a fixed cell, 8 runs (4 k-points, cell with vacuum): from 28 s (60 atoms, 8 steps) to 64 s (60 atoms, 10 steps) on 16 vCPUs, summing to 5.7 min.", "r²SCAN single point, 15 runs: from 9 s (30 atoms, 36 k-points) to 77 s (90 atoms, 9 k-points, cell with vacuum) on 16 vCPUs, summing to 6.4 min.", "r²SCAN single point with band energies, 5 runs: from 12 s (30 atoms, 18 k-points, bands at 1 k-point) to 87 s (90 atoms, 9 k-points, bands at 20 k-points, cell with vacuum) on 16 vCPUs, summing to 5.5 min.", "r²SCAN single point with band energies (30 atoms, 12 k-points, bands at 1 k-point): 12 s on 4 vCPUs (AMD EPYC).", "HSE06 single point with band energies (30 atoms, 12 k-points, bands at 3 k-points): 60 s on 16 vCPUs (Intel Xeon).", "HSE06 single point, 4 runs (60 atoms, 4 k-points, cell with vacuum): 66 s to 3.0 min each on 16 vCPUs, summing to 6.7 min.", "Together these used 17 vCPU-hours.", "These runs were for 4 cuts of its faces together."]}}